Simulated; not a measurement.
{"formula": "BaRuGe", "space_group": "P4/nmm", "property": "band gap", "method": {"name": "HSE06, without phonons or spin–orbit coupling", "program": "dft", "known_error": "In our tests HSE06 closed several narrow gaps, of up to 0.3 eV, and an optical one of 0.75 eV. A zero can also be false where the real crystal has a lower symmetry."}, "structure": {"origin_choice": 2, "cell": {"a": 4.418, "c": 7.763}, "sites": [["Ba", "2c", 0.25, 0.25, 0.3092], ["Ru", "2a", 0.75, 0.25, 0], ["Ge", "2c", 0.25, 0.25, 0.8533]], "relaxed_in": "r²SCAN+rVV10", "starting_structure": "a calculated one from the Open Quantum Materials Database"}, "values": {"band_gap_eV": 0.0}, "ground_state": {"method": "r²SCAN+rVV10", "program": "dft", "energy_above_hull_meV_per_atom": 12, "band_gap_eV": 0.0, "magnetic_order": "none"}, "notes_on_the_results": {"notes": ["The bands touch, cross or nearly do, so any gap is under 0.05 eV.", "The band edges aren't followed once the gap has closed, so how far the bands overlap or have crossed is unknown."]}, "run_times": {"this_property": ["HSE06 single point with band energies (6 atoms, 108 k-points, bands at 6 k-points): 18 s on 16 vCPUs (AMD EPYC)."]}}